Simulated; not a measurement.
{"formula": "HoPtAs", "space_group": "P6_3/mmc", "property": "electric field gradients and quadrupole couplings", "method": {"name": "r²SCAN", "program": "our DFT code", "known_error": "In our tests on 74 crystals, 83 quadrupole couplings of various elements lay typically 10% from the measured ones, and within 25% four times in five, though small ones can be far off."}, "notes": ["The gradients are for atoms at rest. Vzz is the tensor's principal value of largest size. A coupling is the size of eQVzz/h, for the isotope's tabulated quadrupole moment Q (Stone, IAEA, INDC(NDS)-0833, 2021). A site's number counts its element's sites in the structure's order.", "Spin–orbit coupling is left out, which can move the gradients at and beside Pt. In our tests it moved some heavy elements' by next to nothing, and Bi's in Bi₂Se₃ by over half.", "In our tests on five metals of lanthanides with 4f in the core, each relaxed in both codes, our DFT code's and VASP's gradients at atoms other than the lanthanide and Pt differed by up to a quarter, and small ones and their asymmetries by more.", "Any hyperfine field from the 4f moments of Ho is left out.", "The remaining notes are on the crystal's structure and ground state.", "Ho is calculated as trivalent, with its 4f electrons held in the core, so their moment and levels are left out. Its PAW file is pslibrary's, regenerated with an added f projector that was set by agreement with VASP.", "The ground state's values with spin–orbit coupling are our DFT code's without it, plus the changes that VASP finds in r²SCAN, since our DFT code can't add it with our PAW files that hold 4f electrons in the core."], "caution": "The crystal's structure or ground state is in some doubt; see the notes after the results.", "values": {"sites": {"Ho1": {"Vzz_1e21_V_per_m2": null}, "Ho2": {"Vzz_1e21_V_per_m2": null}, "Pt": {"Vzz_1e21_V_per_m2": null}, "As": {"Vzz_1e21_V_per_m2": -9.44, "asymmetry": 0.0, "Vzz_axis": "along c", "isotope": "75As", "quadrupole_coupling_size_MHz": 71.0, "highest_NQR_line_MHz": 35.5}}}, "structure": {"cell": {"a": 4.257, "c": 15.139}, "sites": [["Ho", "2a", 0, 0, 0], ["Ho", "2b", 0, 0, 0.25], ["Pt", "4f", "1/3", "2/3", 0.1362], ["As", "4f", "1/3", "2/3", 0.6159]], "relaxed_in": "r²SCAN", "starting_structure": "a calculated one from the Materials Project"}, "ground_state": {"method": "r²SCAN", "program": "our DFT code", "energy_above_hull_meV_per_atom": 0, "magnetic_order_without_4f_moments": "none"}, "notes_on_the_results": {"notes": ["In 10²¹ V/m², Vzz comes out as +1.9 (asymmetry 0.00) at Ho1 and +2.63 (asymmetry 0.00) at Ho2. That isn't given as a value, since the 4f electrons are frozen as a round shell, which leaves out their own gradient.", "In 10²¹ V/m², Vzz comes out as +29.1 (asymmetry 0.00) at Pt. That isn't given as a value, since it's what is left of large parts that cancel, on which our codes have disagreed.", "By Löwdin's projections, As's p orbital along the axis of Vzz holds 1.39 electrons, and the two across it 1.24 each on average. These counts move charge from anions to cations, so they compare only between sites with like neighbours, and to about 0.03 electron. In our tests an imbalance of under 0.2 electron followed the gradient poorly.", "The remaining notes are on the crystal's structure and ground state.", "Learned potentials relaxed some other structures of this formula and put them higher, and DFT didn't calculate them, so one may still be lower."]}, "run_times": {"this_property": ["Our DFT code, r²SCAN single point with electric field gradients (12 atoms, 1,125 k-points): 13 s on 16 vCPUs (AMD EPYC).", "Our DFT code, r²SCAN single point with electric field gradients (12 atoms, 576 k-points): 21 s on 4 vCPUs (AMD EPYC).", "Our DFT code, r²SCAN single point (12 atoms, 576 k-points): 26 s on 4 vCPUs (AMD EPYC).", "Together these used 6.6 vCPU-minutes."]}}